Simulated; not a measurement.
{"formula": "Sr2RhPdH6", "space_group": "I4/mmm", "property": "optical response and colour of a metal", "method": {"name": "r²SCAN", "program": "dft", "known_error": "In our tests on 21 metals, its reflectance near 633 nm missed the measured one by 4 percentage points in the median, but by 19 to 28 in copper, TiN and AuAl₂, and in an earlier test by 38 in VN."}, "notes": ["The spectrum is that of independent particles, without local fields or spin–orbit coupling. The free electrons' damping isn't calculated, but taken as 0.1 eV. The transitions between bands are smeared by 0.1 eV, and their lifetimes, which would smooth peaks and dips, are left out.", "A reflectance is a flat surface's at normal incidence, and the colour is that of its mirror reflection in daylight. They and ε are means over polarisations. The film is free-standing and has that mean ε, and the sunlight is AM1.5G. The sphere is far smaller than the wavelength, and a value for a range is a mean over photon energy.", "The lowest plasmon is taken as the first energy at which ε₁ rises through zero with an ε₂ under 2, or under 5 if that zero is sharp. The strongest peak of energy loss can lie far higher."], "structure": {"cell": {"a": 5.342, "c": 7.763}, "sites": [["Sr", "4d", 0, 0.5, 0.25], ["Rh", "2a", 0, 0, 0], ["Pd", "2b", 0, 0, 0.5], ["H", "4e", 0, 0, 0.2261], ["H", "8h", 0.2364, 0.2364, 0]], "relaxed_in": "r²SCAN", "starting_structure": "a calculated one from the Alexandria database"}, "values": {"unscreened_plasma_energy_of_free_electrons_eV": 4.17, "least_unscreened_plasma_energy_over_polarisations_eV": 3.02, "polarisation_of_plasmon_and_onset": "across c", "lowest_plasmon_eV": 2.73, "interband_onset_eV": 0.74, "width_of_clear_window_above_plasmon_eV": 0.0, "reflectance_percent": {"450 nm": 20, "550 nm": 64, "633 nm": 70, "650 nm": 70}, "permittivity_at_633_nm": {"ε1": -7.7, "ε2": 5.8}, "interband_ε2": {"0.5 eV": 0.18, "0.75 eV": 5.0, "1 eV": 26, "1.25 eV": 30, "1.5 eV": 17, "2 eV": 5.1, "3 eV": 1.7, "5 eV": 2.4}, "plasmonic_quality_−ε1/ε2_at_633_nm": 1.3, "colour_CIELAB": {"L*": 83, "a*": -9, "b*": 43, "C*": 44}, "sunlight_absorbed_by_an_opaque_piece_percent": 41, "daylight_through_a_10_nm_film_percent": 66, "width_of_hyperbolic_range_eV": 0.18, "absorption_of_a_small_sphere_in_water_um2_per_um3": {"400 to 700 nm": 47, "700 to 1350 nm": 6.0}, "mean_interband_ε2_from_800_to_2500_nm": 17}, "ground_state": {"method": "r²SCAN", "program": "dft", "energy_above_hull_meV_per_atom": 0, "magnetic_order": "none"}, "notes_on_the_results": {"notes": ["The free electrons' plasma energy is 4.17 eV (4.6 across c and 3.0 along c). The plasmon is given for light polarised across c, where the crystal conducts best. That polarisation's ε₁ first rises through zero at 0.84 eV, but with an ε₂ of 8.1 that is too damped to count as a plasmon. The lowest zero that is sharp, or has little loss, is the plasmon at 2.73 eV. By axis, the lowest plasmons are: 2.73 eV (a zero at 0.84 eV is too damped) across c and none under 8 eV (a zero at 0.55 eV is too damped) along c.", "Up to 8 eV, the mean ε₂ of the transitions between bands has local peaks of 36 at 1.2 eV, 5.4 at 4.3 eV and 4.1 at 5.6 eV. For light polarised across c, the ε₂ of the transitions between bands first reaches 1 at 0.74 eV. It is over 1 at the plasmon, so no clear window, in which it would stay under 1, opens there.", "At 633 nm, depending on the polarisation, it reflects 71% across c and 66% along c, a contrast of 5 points.", "Between 0.5 and 5 eV, a small sphere of it in water absorbs with its most prominent peak at 2.38 eV, where its cross-section for each volume is 101 μm² per μm³ and ε is −2.8 + 1.9i for the polarisation that absorbs most. The sphere's plasmon needs ε₁ near −3.5 and a small ε₂.", "From 0.61 eV to 0.79 eV the crystal is hyperbolic: ε₁ is negative for one polarisation and positive for another, and in both larger in size than ε₂. The loss matters least at 0.68 eV, where ε is −24 + 7.2i across c and 14 + 11i along c. Its lower end is set by the positive ε₁, and just beyond it ε is 6.7 + 7.2i along c. Its upper end is set by the negative ε₁, and just beyond it ε is −5.9 + 6.5i across c."]}, "run_times": {"this_property": ["r²SCAN single point with independent-particle optics (10 atoms, 8×8×8 k-mesh, 88 bands, k·p interpolation between the k-points): 97 s on 4 vCPUs (Intel Xeon)."]}}